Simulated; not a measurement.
{"formula": "Hf4Cr4Si7", "space_group": "I4/mmm", "property": "orbital make-up of the electronic states", "method": {"name": "r²SCAN, with Löwdin's projections of the states", "program": "our DFT code", "known_error": "In our tests on 61 crystals, our DFT code and VASP agreed within 0.05 eV on a centre and 1 point on a share nine times in ten, but another choice of orbitals often changes a share by 10 to 60% of itself, and typically moves a centre by 0.1 eV, or by 0.3 for an early metal's d and 0.7 for a metal's p."}, "notes": ["Our DFT code projects the states on free atoms' orbitals, made orthogonal by Löwdin's method, and our own script averages over energy, so counts and shares are approximate.", "A shell's centre is the mean energy of the middle 80% of its filled states, over all its element's atoms, and its marks are the means around their 10% and 90% points. Its count includes its share of the bonds, so a formally empty shell has one too.", "Energies are from the Fermi level, and states are counted down to −17 eV. A shell may have gaps between its marks, so its centre is a mean and needn't be a level. Weight in a distant band can pull a mark far out, and the centre too.", "Densities of states are of both spins, and are converged to about 5%, except beside narrow peaks and in dips. Those at the Fermi level are averaged over about 0.1 eV, so beside a steep edge they take in its tail.", "The rest of the states lies in shells that aren't named, such as most elements' outer s, or in no orbital, as between the atoms. Most metals' empty p shells aren't projected on, so their neighbours' counts and shares take in part of that weight.", "These states are calculated without spin–orbit coupling, which would split Hf 5d.", "The remaining notes are on the crystal's structure and ground state.", "r²SCAN puts the magnetic metals Cr, Fe and Co too low in energy beside many of their compounds, so one that has been made can seem unstable, most of all where that element is among its competing phases.", "r²SCAN can give a metal moments that are too large, or that the real one lacks, and can choose the wrong order."], "structure": {"cell": {"a": 13.266, "c": 5.069}, "sites": [["Hf", "8h", 0.3638, 0.3638, 0], ["Hf", "8i", 0.1936, 0, 0], ["Cr", "16k", 0.1485, 0.6485, 0.25], ["Si", "4e", 0, 0, 0.2497], ["Si", "8h", 0.2047, 0.2047, 0], ["Si", "8i", 0.4108, 0, 0], ["Si", "8j", 0.2122, 0.5, 0]], "relaxed_in": "r²SCAN", "starting_structure": "a calculated one from the Materials Cloud three-dimensional crystals database, as copied in the data set Massive Atomic Diversity"}, "values": {"filled_shells": {"Hf 5d": {"electrons_per_atom": 3.2, "centre_eV": -2.85, "lower_mark_eV": -7.3, "upper_mark_eV": -0.7}, "Cr 3d": {"electrons_per_atom": 5.3, "centre_eV": -2.46, "lower_mark_eV": -5.3, "upper_mark_eV": -0.8}, "Si 3p": {"electrons_per_atom": 2.9, "centre_eV": -3.8, "lower_mark_eV": -7.6, "upper_mark_eV": -1.5}}, "states_at_the_fermi_level_per_eV_per_atom": 0.49, "mean_states_per_eV_per_atom_in_ranges_from_the_fermi_level": {"−1.5 to 0 eV": 0.49, "−0.3 to 0 eV": 0.38, "0 to 0.3 eV": 0.51, "0 to 1.5 eV": 0.68}, "shares_at_the_fermi_level_percent": {"Cr 3d": 48, "Hf 5d": 33, "Si 3p": 12, "the rest": 8}, "states_at_the_fermi_level_per_eV_per_atom_of_its_element": {"Hf 5d": 0.6, "Cr 3d": 0.87, "Si 3p": 0.12}}, "ground_state": {"method": "r²SCAN", "program": "our DFT code", "energy_above_hull_meV_per_atom": 16, "magnetic_order": "antiferromagnetic"}, "notes_on_the_results": {"notes": ["Within 1.5 eV of the Fermi level the density of states, per eV and atom and averaged over about 0.1 eV, is highest (1.05) at +0.80 eV. It stays above half of that from +0.38 to +1.38 eV. Within 1.5 eV of the Fermi level it is lowest (0.29) at −0.35 eV."]}, "run_times": {"this_property": ["Our DFT code, r²SCAN single point with density of states (60 atoms, 63 k-points, 325-point k-mesh for the density of states, spin-polarised): 13 min on 16 vCPUs (AMD EPYC)."]}}